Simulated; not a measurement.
{"formula": "Ag3ZrF8", "space_group": "Pm-3m", "property": "relaxed structure and formation energy", "method": {"name": "r²SCAN", "program": "dft", "known_error": "On oxides and halides in our tests, it missed measured formation enthalpies by 0.07 eV per atom and volumes by 1% on average. Its competing phases and elements may have used any of our builds. Put on one zero, their energies agreed within 0.13 meV per atom in nine of ten, but about one magnetic run in fifty ended in another state."}, "notes": ["A learned potential took the relaxation's first steps, and DFT finished it. No distortion of lower symmetry was looked for, except any that an order of spins or orbitals brings, so the crystal may be unstable against one.", "The hull is built from a list of measured and predicted phases of these elements, in the same method. Most of those were relaxed by a learned potential and then loosely by DFT, which in a few left the potential's cell as it was.", "In our tests the cohesive energies of 22 transition metals missed by 0.4 eV per atom on average, and a compound carries its elements' errors in proportion.", "The states at the Fermi level are averaged over about 0.1 eV.", "The formation energy is relative to fcc Ag, ω-Zr (lower in r²SCAN than its usual form) and F₂ molecules.", "Our list of phases has no other structure of this formula, so none was compared.", "Without a U, r²SCAN can turn an insulating oxide or halide with moments into a metal.", "r²SCAN can give a metal moments that are too large, or that the real one lacks, and can choose the wrong order."], "caution": "Some of these results are doubtful; see the notes after them.", "structure": {"cell": {"a": 5.447}, "sites": [["Ag", "3c", 0, 0.5, 0.5], ["Zr", "1a", 0, 0, 0], ["F", "8g", 0.2268, 0.2268, 0.2268]], "relaxed_in": "r²SCAN", "before_relaxation": {"source": "a calculated one from the Alexandria database", "space_group": "Pm-3m", "cell": {"a": 5.548}, "sites": [["Ag", "3c", 0, 0.5, 0.5], ["Zr", "1a", 0, 0, 0], ["F", "8g", 0.226, 0.226, 0.226]]}}, "values": {"formation_energy_eV_per_atom": -2.372, "energy_above_hull_meV_per_atom": 58, "cohesive_energy_eV_per_atom": 4.15, "band_gap_eV": 0.0, "states_at_fermi_level_per_eV_per_atom": 0.7, "unenhanced_sommerfeld_coefficient_mJ_per_K2_per_mol_of_atoms": 1.65, "density_g_per_cm3": 5.82, "volume_Å3_per_atom": 13.47, "magnetic_order": "ferromagnetic", "kind_of_order_is_decided_in_this_method": true, "net_moment_μB_per_formula_unit": 1.0, "dimensions_of_bonding": 3, "is_polar": false, "nearest_neighbours_Å": {"Zr–F": 2.14, "Ag–F": 2.44}, "neighbours": {"Ag": "8 F at 2.44 Å [AgF₈ cube]", "Zr": "8 F at 2.14 Å [ZrF₈ cube]", "F": "1 Zr at 2.14 Å and 3 Ag at 2.44 Å"}, "shortest_distances_of_other_pairs_Å": {"Ag–Ag": 3.85, "Ag–Zr": 3.85}, "lowest_mixture_of_other_formulas": [{"formula": "Ag2ZrF6", "space_group": "C2/c", "share_of_atoms": 0.75, "formation_energy_eV_per_atom": -2.796, "structure_is_by_analogy": true}, {"formula": "AgF2", "space_group": "Pbca", "share_of_atoms": 0.25, "formation_energy_eV_per_atom": -1.328, "structure_is_from": "the Materials Project"}], "energy_above_that_mixture_meV_per_atom": 58}, "notes_on_the_results": {"notes": ["Through its 8 F, Ag shares edges with 8 Ag and 4 Zr. Through its 8 F, Zr shares edges with 12 Ag.", "The Ag ions lie on a symmetry axis and, by a rough count from the net moment, may have their d level partly filled. Uniform strains that split it led to no clearly lower state, but no run started from a Jahn–Teller distortion that alternates from ion to ion. So r²SCAN could have missed a gap that needs such a distortion, or an order of the orbitals or charges.", "Its Fermi level lies about 0.1 eV below a gap of about 3.2 eV, with 1 hole between them for every 12 atoms."]}, "run_times": {"relaxation_and_ground_state": ["The learned potential PET-MAD, first guess at the structure, which DFT may not use (12 atoms): 15 s on 4 vCPUs (AMD EPYC).", "r²SCAN single point, 15 runs (12 atoms): from 6 s (108 k-points, spin-polarised, light settings) to 14 s (9×9×9 k-mesh, spin-polarised) on 4 vCPUs (AMD EPYC), summing to 2.2 min.", "r²SCAN single point, 4 runs (spin-polarised): from 7 s to 17 s (both of those: 24 atoms, 128 k-points, light settings) on 16 vCPUs (AMD EPYC), summing to 53 s.", "r²SCAN relaxation, 2 runs (12 atoms, spin-polarised): 8 s (256 k-points, 4 steps) and 25 s (9×9×9 k-mesh, 5 steps) on 16 vCPUs (AMD EPYC).", "r²SCAN single point with band energies, 2 runs (12 atoms, 9×9×9 k-mesh, spin-polarised): 10 s (bands at 68 k-points) and 10 s (bands at 11 k-points) on 16 vCPUs (AMD EPYC).", "Together these used 38 vCPU-minutes."]}}